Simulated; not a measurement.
{"formula": "MgBeSe2", "space_group": "I-42d", "property": "point defect", "of": {"defect": "Mg on Be's site"}, "method": {"name": "DD-RSH-CAM supercell at one k-point, with the atoms held where r²SCAN left them after a search in PBEsol, and corrected for its size", "program": "VASP 6.6.1, with our DFT code for the band gap and the permittivities, and pydefect 0.10.1 for the correction"}, "notes": ["Charges from +2 to −2 were calculated, in a supercell of 48 atoms whose images lie 10.4 Å apart. There, at one mean-value k-point, away from Γ, VASP relaxed 18 defect structures with PBEsol, and then, with r²SCAN, the best at each charge that the defect held. A relaxation stops, often at its first step in the second functional, once it is predicted to gain under 4 meV more in the first or 8 meV in the second, and that gain is counted. One that runs out of steps may have up to 50 meV left. The size correction (after Kumagai and Oba) uses a static permittivity of 7.5 to 7.7 by axis.", "An electron that might trap itself beside it wasn't sought. Only the nearest neighbours are listed, so longer bonds may be left out.", "The remaining notes are on the crystal's structure and ground state.", "The gap in r²SCAN is typically 20 to 30% too narrow, by our tests."], "values": {"host_band_gap_eV": 4.28, "stable_charges": [0], "transition_levels": []}, "structure": {"cell": {"a": 5.644, "c": 10.715}, "sites": [["Mg", "4a", 0, 0, 0], ["Be", "4b", 0, 0, 0.5], ["Se", "8d", 0.2962, 0.25, 0.125]], "relaxed_in": "r²SCAN", "starting_structure": "a calculated one from the Alexandria database"}, "ground_state": {"method": "r²SCAN", "program": "our DFT code", "energy_above_hull_meV_per_atom": 44, "magnetic_order": "none"}, "notes_on_the_results": {"notes": ["VASP then ran DD-RSH-CAM on three of the defect's structures and on the perfect cell, with the atoms held. Those are the states that were stable in r²SCAN or might become so, and the hybrid hasn't tested any other charge. The valence-band top is the perfect cell's highest level, moved by r²SCAN's step from its k-point to the true top, and the gap of 4.3 eV is DD-RSH-CAM's by our DFT code. DD-RSH-CAM's share of exact exchange falls from 100% at short range to 20% at long range, which is the inverse of the crystal's electronic permittivity, and is half way between at 0.4 Å.", "The defect is neutral at every Fermi level, with no level found in the gap. No positive state was found to be stable in the gap (though the crossing (+2/0) lies only 0.06 eV inside the valence band). No negative state was found to be stable in the gap.", "Counting from the valence-band top, the study from r²SCAN's energies, in HSE06's gap of 3.6 eV, has no level in the gap.", "At a charge of 0, it has 4 Se at 2.49 Å, where Be had 4 Se at 2.26 Å."], "on_the_method": {"known_error": "This sort of defect wasn't checked systematically, but donors' levels deeper than 0.1 eV were 0.4 eV from measured ones on average, and anion vacancies' 0.2 eV."}}, "run_times": {"this_property": ["Our DFT code, r²SCAN DFPT permittivity and Born charges with their ground state (8 atoms, 75 k-points, further k-points of its own for the field's response): 27 s on 4 vCPUs (AMD EPYC).", "Our DFT code, RPA@r²SCAN dielectric matrix at one q-point with its ground state (8 atoms, 4 k-points, 712 empty bands, 150 eV screening cutoff): 30 s on 16 vCPUs (AMD EPYC).", "Our DFT code, DD-RSH-CAM single point (8 atoms, 32 k-points): 17 s on 16 vCPUs (AMD EPYC).", "Our DFT code, DD-RSH-CAM's screened stand-in single point with band energies (8 atoms, 32 k-points, bands at 1 k-point): 12 s on 16 vCPUs (Intel Xeon 6975P-C).", "Our DFT code, r²SCAN single point (8 atoms, 75 k-points): 3 s on 4 vCPUs (Intel Xeon 6975P-C).", "Our DFT code, HSE06 single point with band energies (8 atoms, 32 k-points, bands at 1 k-point): 23 s on 16 vCPUs (AMD EPYC).", "Our DFT code, r²SCAN single point with band energies (8 atoms, 5×5×5 k-mesh, bands at 4 k-points): 10 s on 4 vCPUs (AMD EPYC).", "Our DFT code, r²SCAN DFPT Γ-point phonons, permittivity and Born charges with their ground state (8 atoms, 75 k-points, further k-points of its own for the field's response): 20 s on 16 vCPUs (AMD EPYC).", "pydefect, finite-size charge corrections, 21 runs: 2 to 4 s each on 4 vCPUs (AMD EPYC), summing to 64 s.", "Its runs, timed or not, include those on the perfect crystal, and the semilocal search for the defect's structures."]}}